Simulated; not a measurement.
{"formula": "Pd5AuSb", "space_group": "P4/mmm", "property": "relaxed structure and formation energy", "method": {"name": "r²SCAN", "program": "dft", "known_error": "On alloys and other crystals with few anions or none in our tests, it missed measured formation enthalpies by 0.05 eV per atom and volumes by 1.5% on average. Its competing phases and elements may have used any of our builds. Put on one zero, their energies agreed within 0.13 meV per atom in nine of ten, but about one magnetic run in fifty ended in another state."}, "notes": ["A learned potential took the relaxation's first steps, and DFT finished it. No distortion of lower symmetry was looked for, except any that an order of spins or orbitals brings, so the crystal may be unstable against one.", "The values with spin–orbit coupling rest on a further run, with no atom moved. All the others leave it out.", "The hull is built from a list of measured and predicted phases of these elements, in the same method. Most of those were relaxed by a learned potential and then loosely by DFT, which in a few left the potential's cell as it was.", "In our tests the cohesive energies of 22 transition metals missed by 0.4 eV per atom on average, and a compound carries its elements' errors in proportion.", "The states at the Fermi level are averaged over about 0.1 eV.", "A label such as Pd1 counts that element's sites, in the structure's order.", "The formation energy is relative to fcc Pd (ferromagnetic in r²SCAN, unlike the real metal; the moments lower that metal by about 10 meV per Pd atom), fcc Au and rhombohedral Sb.", "Our list of phases has no other structure of this formula, so none was compared."], "structure": {"cell": {"a": 4.015, "c": 7.398}, "sites": [["Pd", "1a", 0, 0, 0], ["Pd", "4i", 0, 0.5, 0.2703], ["Au", "1c", 0.5, 0.5, 0], ["Sb", "1b", 0, 0, 0.5]], "relaxed_in": "r²SCAN", "before_relaxation": {"source": "a calculated one from the Alexandria database", "space_group": "P4/mmm", "cell": {"a": 4.08, "c": 7.37}, "sites": [["Pd", "1a", 0, 0, 0], ["Pd", "4i", 0, 0.5, 0.2714], ["Au", "1c", 0.5, 0.5, 0], ["Sb", "1b", 0, 0, 0.5]]}}, "values": {"formation_energy_eV_per_atom": -0.254, "energy_above_hull_meV_per_atom": 37, "cohesive_energy_eV_per_atom": 4.04, "band_gap_eV": 0.0, "states_at_fermi_level_per_eV_per_atom": 0.43, "unenhanced_sommerfeld_coefficient_mJ_per_K2_per_mol_of_atoms": 1.02, "density_g_per_cm3": 11.85, "volume_Å3_per_atom": 17.03, "magnetic_order": "none", "formation_energy_with_spin_orbit_eV_per_atom": -0.253, "band_gap_with_spin_orbit_eV": 0.0, "states_at_fermi_level_with_spin_orbit_per_eV_per_atom": 0.44, "dimensions_of_bonding": 3, "is_polar": false, "nearest_neighbours_Å": {"Pd–Sb": 2.63, "Pd–Au": 2.83, "Pd–Pd": 2.83}, "neighbours": {"Pd1": "8 Pd at 2.83 Å and 4 Au at 2.84 Å [cuboctahedron]", "Pd2": "2 Sb at 2.63 Å, 7 Pd (2 at 2.83, 4 at 2.84 and 1 at 3.40 Å) and 2 Au at 2.83 Å", "Au": "12 Pd (8 at 2.83 and 4 at 2.84 Å) [cuboctahedron]", "Sb": "8 Pd at 2.63 Å [cube]"}, "lowest_mixture_of_other_formulas": [{"formula": "Pd5Au2Sb", "space_group": "I4/mmm", "share_of_atoms": 0.571, "formation_energy_eV_per_atom": -0.273, "structure_is_from": "Alexandria"}, {"formula": "Pd5Sb", "space_group": "C2/m", "share_of_atoms": 0.429, "formation_energy_eV_per_atom": -0.315, "structure_is_by_analogy": true}], "energy_above_that_mixture_meV_per_atom": 37}, "notes_on_the_results": {"notes": ["No lower state came from starting with parallel spins."]}, "run_times": {"relaxation_and_ground_state": ["The learned potential PET-MAD, first guess at the structure, which DFT may not use (7 atoms): 12 s on 4 vCPUs (AMD EPYC).", "r²SCAN single point, 5 runs (7 atoms): from 7 s (294 k-points, light settings) to 16 s (720 k-points) on 4 vCPUs (AMD EPYC), summing to 60 s.", "r²SCAN relaxation (7 atoms, 300 k-points, 5 steps): 15 s on 4 vCPUs (AMD EPYC).", "r²SCAN relaxation (7 atoms, 720 k-points, 5 steps): 8 s on 16 vCPUs (AMD EPYC).", "r²SCAN single point with band energies (7 atoms, 384 k-points, bands at 175 k-points): 15 s on 4 vCPUs (AMD EPYC).", "r²SCAN single point with density of states (7 atoms, 144 k-points, 1,152-point k-mesh for the density of states): 13 s on 4 vCPUs (AMD EPYC).", "r²SCAN+SOC single point with density of states (7 atoms, 144 k-points, 1,152-point k-mesh for the density of states): 11 s on 16 vCPUs (AMD EPYC).", "Together these used 13 vCPU-minutes."]}}